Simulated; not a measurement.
{"formula": "CoPtB", "space_group": "Fdd2", "property": "magnetic ground state among collinear orders", "method": {"name": "r²SCAN", "program": "dft", "known_error": "On metals of V to Ni other than oxides and halides in our tests, it told rightly whether a magnet has a net moment or is an antiferromagnet in 82 of 96, made strong magnets' net moments 14% too large on average, and gave moments to 13 of 22 that have no magnetic order. Its competing phases and elements may have used any of our builds. Put on one zero, their energies agreed within 0.13 meV per atom in nine of ten, but about one magnetic run in fifty ended in another state."}, "notes": ["The moments are spins alone, and a site's is that within a sphere whose radius is about 0.4 of its atom's shortest bond.", "The values with spin–orbit coupling rest on a further run, with no atom moved and the spins started along c. All the others leave it out.", "Moments that are too large can reverse the polarisation's sign, as they do in iron.", "r²SCAN puts the magnetic metals Cr, Fe and Co too low in energy beside many of their compounds, so one that has been made can seem unstable, most of all where that element is among its competing phases.", "In our tests r²SCAN made most magnetic metals' net moments too large, a few by over half. A weak moment can be several times too large, and even a large one may not be real."], "caution": "Some of these results are doubtful; see the notes after them.", "values": {"magnetic_order": "ferromagnetic", "kind_of_order_is_decided_in_this_method": true, "net_moment_μB_per_formula_unit": 0.75, "magnetisation_T": 0.27, "site_moments_μB": {"Co": 0.87, "B": -0.07}, "spin_polarisation_at_fermi_level_percent": -39, "with_spin_orbit": {"sizes_of_spin_moments_μB": {"Co": 0.86}, "net_spin_moment_μB_per_formula_unit": 0.74}, "without_it_on_the_same_k_points": {"sizes_of_spin_moments_μB": {"Co": 0.86}, "net_spin_moment_μB_per_formula_unit": 0.74}, "list_of_orders": [{"order": "parallel spins", "energy_meV_per_magnetic_atom": 0}, {"order": "spins opposed in none of the Co–Co pairs at 2.50 Å, half at 2.63 Å and all at 4.03 Å", "energy_meV_per_magnetic_atom": 13.1}, {"order": "spins opposed in half of the Co–Co pairs at 2.50 Å, none at 2.63 Å and half at 4.03 Å", "energy_meV_per_magnetic_atom": 14.8}, {"order": "spins opposed in none of the Co–Co pairs at 2.50 Å, half at 2.63 Å and none at 4.03 Å", "energy_meV_per_magnetic_atom": 15.4}, {"order": "spins opposed in all of the Co–Co pairs at 2.50 Å, none at 2.63 Å and all at 4.03 Å", "energy_meV_per_magnetic_atom": 27}]}, "structure": {"cell": {"a": 8.4, "b": 9.861, "c": 6.357}, "sites": [["Co", "16b", 0.0189, 0.1257, 0], ["Pt", "16b", 0.0705, 0.1255, 0.5747], ["B", "16b", 0.0607, 0.2303, 0.2741]], "relaxed_in": "r²SCAN", "starting_structure": "a guess, made by putting other elements into a structure that a learned potential had relaxed, and scaling its cell"}, "ground_state": {"method": "r²SCAN", "program": "dft", "energy_above_hull_meV_per_atom": 111}, "notes_on_the_results": {"notes": ["By their coarse meshes of k-points, the list's energies can be several meV off.", "The polarisation is averaged over about 0.1 eV, and is negative since it favours the minority spin.", "This is the lowest state found from 12 collinear starts. The list's distances and energies, per Co, are from rougher runs with fewer k-points, on the structure relaxed from parallel spins. With the two compared states relaxed and with the full k-points, the best other state lies 12.4 meV per Co higher. The list leaves out further states, from +17.4 up."]}}